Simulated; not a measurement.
{"formula": "Ca2Mg5Si8O22F2", "space_group": "C2/m", "property": "surface energy and band edges", "of": {"face": "(1 1 0)", "termination": "O, with O at 1.10 Å, SiO at 1.27 Å and Si at 2.08 Å beneath it as cut"}, "method": {"name": "r²SCAN on a slab", "program": "dft"}, "notes": ["The cut isn't flat, but goes round some atoms.", "The cut breaks 11.2 Ca–O (2.32 to 2.74 Å) and 3.7 Mg–O (2.01 Å) bonds per nm², for the two new faces together.", "The slab is bare and stoichiometric. A learned potential (PET-OMat) chose its cut and starting positions, from which r²SCAN relaxed it, with its middle held.", "The remaining notes are on the crystal's structure and ground state.", "The gap in r²SCAN is typically 20 to 30% too narrow, by our tests."], "caution": "Some of these results are doubtful; see the notes after them.", "structure": {"cell": {"a": 9.82, "b": 17.998, "c": 5.268, "beta": 104.65}, "sites": [["Ca", "4g", 0, 0.2779, 0], ["Mg", "2c", 0, 0, 0.5], ["Mg", "4g", 0, 0.0883, 0], ["Mg", "4h", 0, 0.1762, 0.5], ["Si", "8j", 0.2111, 0.3289, 0.6957], ["Si", "8j", 0.218, 0.4163, 0.2029], ["O", "4i", 0.3405, 0, 0.7926], ["O", "8j", 0.1124, 0.0848, 0.718], ["O", "8j", 0.1185, 0.1698, 0.2244], ["O", "8j", 0.1354, 0.2512, 0.7081], ["O", "8j", 0.1527, 0.3647, 0.3989], ["O", "8j", 0.1551, 0.3807, 0.9117], ["F", "4i", 0.1017, 0, 0.2121]], "relaxed_in": "r²SCAN", "starting_structure": "a measured one from the Crystallography Open Database", "slab": {"atoms": 78, "thickness_A": 16.8, "surface_cell": {"a": 5.27, "b": 10.25, "gamma": 97.0}}}, "values": {"surface_energy_J_per_m2": null, "ionisation_energy_eV": null, "electron_affinity_eV": null}, "ground_state": {"method": "r²SCAN", "program": "dft", "energy_above_hull_meV_per_atom": 0, "magnetic_order": "none"}, "notes_on_the_results": {"notes": ["More than 3.5 Å below the face, neighbouring atoms move 0.5 Å against each other as the slab relaxes, so it may no longer be a piece of this crystal. So its figures are unreliable, and none is given as a value."], "on_the_method": {"known_error": "None applies, since it gives no value."}}, "run_times": {"this_property": ["The learned potential PET-OMat, first guess at the structure, which DFT may not use (39 atoms): 8 s on 4 vCPUs (Intel Xeon).", "The learned potential PET-OMat, screening and relaxations of candidate slabs, 4 runs: from 2.8 min (at most 128 atoms, 1 face) to 12 min (at most 128 atoms, 11 faces) on 16 vCPUs (AMD EPYC), summing to 27 min.", "r²SCAN relaxation in a fixed cell, 5 runs (cell with vacuum): from 35 s (78 atoms, 8 k-points, 5 steps) to 1.7 min (195 atoms, 4 k-points, 7 steps) on 16 vCPUs (AMD EPYC), summing to 4.6 min.", "r²SCAN single point, 9 runs: from 9 s (39 atoms, 36 k-points) to 2.2 min (195 atoms, 8 k-points, cell with vacuum) on 16 vCPUs (AMD EPYC), summing to 5.9 min.", "r²SCAN single point (39 atoms, 24 k-points): 15 s on 4 vCPUs (AMD EPYC).", "r²SCAN single point with band energies, 2 runs (cell with vacuum): 1.8 min (117 atoms, 12 k-points, bands at 22 k-points) and 5.8 min (195 atoms, 8 k-points, bands at 18 k-points) on 16 vCPUs (AMD EPYC).", "r²SCAN single point with band energies, 2 runs (39 atoms, bands at 1 k-point): 19 s (16 k-points) and 20 s (20 k-points) on 4 vCPUs (AMD EPYC).", "HSE06 single point (39 atoms, 16 k-points): 25 s on 16 vCPUs (AMD EPYC).", "HSE06 single point, 2 runs (cell with vacuum): 1.9 min (78 atoms, 6 k-points) and 2.6 min (117 atoms, 3 k-points) on 16 vCPUs (AMD EPYC).", "Together these used 13 vCPU-hours.", "These runs were for 3 cuts of its faces together."]}}